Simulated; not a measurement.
{"formula": "RbThReN4", "space_group": "P2_1/m", "property": "orbital make-up of the electronic states", "method": {"name": "r²SCAN, with Löwdin's projections of the states", "program": "our DFT code", "known_error": "In our tests on 61 crystals, our DFT code and VASP agreed within 0.05 eV on a centre and 1 point on a share nine times in ten, but another choice of orbitals often changes a share by 10 to 60% of itself, and typically moves a centre by 0.1 eV, or by 0.3 for an early metal's d and 0.7 for a metal's p."}, "notes": ["Our DFT code projects the states on free atoms' orbitals, made orthogonal by Löwdin's method, and our own script averages over energy, so counts and shares are approximate.", "A shell's centre is the mean energy of the middle 80% of its filled states, over all its element's atoms, and its marks are the means around their 10% and 90% points. Its count includes its share of the bonds, so a formally empty shell has one too.", "What a shell has below the lowest energy that is counted, as in the 2s bands of N, O and F, is left out, so its count can be short.", "Energies are from the valence-band top, and states are counted down to −12 eV, or −17 for Rb 4p. A shell may have gaps between its marks, so its centre is a mean and needn't be a level. Weight in a distant band can pull a mark far out, and the centre too.", "The shares of the highest filled and the lowest empty state are means over any states that are degenerate with them. Those within 0.3 eV can differ, since a flatter band nearby can outweigh that state.", "In reality the 5f states of Th are much changed by spin–orbit coupling and by correlation, which are left out, so their figures are only a rough guide.", "The rest of the states lies in shells that aren't named, such as most elements' outer s, or in no orbital, as between the atoms. Most metals' empty p shells aren't projected on, so their neighbours' counts and shares take in part of that weight.", "The d shell of Th is wide enough to take in part of the neighbours' states, so its weight in the filled states can be too high.", "The f shell of Th is empty in the free atom, so its count is mixed in from other states, and its weight in the filled states depends much on the projection.", "r²SCAN puts the empty f levels of Th too low, so their share of the lowest empty states can be too high.", "The remaining notes are on the crystal's structure and ground state.", "The gap in r²SCAN is typically 20 to 30% too narrow, by our tests."], "values": {"filled_shells": {"Rb 4p": {"electrons_per_atom": 6.0, "centre_eV": -9.99, "lower_mark_eV": -10.1, "upper_mark_eV": -9.9}, "Th 6d": {"electrons_per_atom": 1.6, "centre_eV": -2.57, "lower_mark_eV": -4.3, "upper_mark_eV": -0.9}, "Th 5f": {"electrons_per_atom": 0.6, "centre_eV": -1.28, "lower_mark_eV": -3.5, "upper_mark_eV": -0.1}, "Re 5d": {"electrons_per_atom": 4.2, "centre_eV": -3.84, "lower_mark_eV": -4.6, "upper_mark_eV": -3.0}, "N 2p": {"electrons_per_atom": 4.0, "centre_eV": -1.94, "lower_mark_eV": -4.1, "upper_mark_eV": -0.2}}, "shares_within_0.3_eV_of_the_valence_band_top_percent": {"N 2p": 88, "Th 5f": 5, "Th 6d": 2, "Re 5d": 1, "the rest": 4}, "shares_within_0.3_eV_of_the_conduction_band_bottom_percent": {"Re 5d": 33, "N 2p": 23, "Th 5f": 20, "Th 6d": 16, "the rest": 9}, "shares_of_the_highest_filled_state_percent": {"N 2p": 88, "Th 5f": 6, "Th 6d": 1, "Re 5d": 1, "the rest": 4}, "shares_of_the_lowest_empty_state_percent": {"Re 5d": 31, "Th 6d": 27, "N 2p": 18, "Th 5f": 18, "the rest": 7}}, "structure": {"cell": {"a": 6.229, "b": 5.963, "c": 7.945, "beta": 104.99}, "sites": [["Rb", "2e", 0.2085, 0.25, 0.4244], ["Th", "2e", 0.2814, 0.25, 0.9412], ["Re", "2e", 0.754, 0.25, 0.8461], ["N", "2e", 0.9445, 0.25, 0.0559], ["N", "2e", 0.941, 0.25, 0.7068], ["N", "4f", 0.4371, 0.5137, 0.1673]], "relaxed_in": "r²SCAN", "starting_structure": "a calculated one from the Alexandria database"}, "ground_state": {"method": "r²SCAN", "program": "our DFT code", "energy_above_hull_meV_per_atom": 8, "magnetic_order": "none"}, "notes_on_the_results": {"notes": ["The highest energy at which Rb 4p holds most of the states is −9.86 eV, and the next band begins 5.00 eV above that.", "These states are calculated without spin–orbit coupling, which would split Rb 4p, Re 5d, Th 5f and Th 6d."]}, "run_times": {"this_property": ["Our DFT code, r²SCAN single point with density of states (14 atoms, 80 k-points, 720-point k-mesh for the density of states): 46 s on 16 vCPUs (Intel Xeon)."]}}